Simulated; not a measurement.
{"formula": "Y2SiO5", "space_group": "C2/c", "property": "the electronic and static permittivities, Born charges and optical vibrations at Γ", "method": {"name": "the dielectric response, starting from the crystal as relaxed in r²SCAN+rVV10", "program": "our DFT code", "run_in": "r²SCAN+rVV10", "as_run": ["Our DFT code calculated the response to a field by perturbation theory in r²SCAN, and the vibrations at Γ from displacements in r²SCAN+rVV10, for the relaxed crystal."], "by_quantity": ["birefringence: r²SCAN, of the electrons alone, at long wavelengths; in size", "electronic permittivity: r²SCAN", "refractive index: r²SCAN, of the electrons alone, at long wavelengths"], "in_general": "Perturbation theory gives the electronic permittivity and, except in most magnets, the Born charges. Where it can't take the ground state's functional, another stands in. Harmonic vibrations give the ions' part. Against measurements, r²SCAN's electronic permittivity was typically 5% off (HSE06's 2%), at worst 31% high or 66% low, and the top frequency 3%. Across 120 crystals, r²SCAN's static permittivity was typically 4% off below 20, and 21% above. Our DFT code gives the electrons' response and force constants. A repeat uses VASP. Our own scripts take slopes where runs give only forces or Berry phases, impose symmetry and sum rules, find the modes, and apply Gonze and Lee's formulas."}, "notes": ["Our DFT code calculated the response to a field by perturbation theory in r²SCAN, and the vibrations at Γ from displacements in r²SCAN+rVV10, for the relaxed crystal."], "values": {"electronic_permittivity": "3.32 (in r²SCAN)", "static_permittivity": 11.2, "refractive_index": "1.822 (in r²SCAN)", "birefringence": "0.029 (in r²SCAN)", "lowest_optical_vibration_at_Γ_in_cm⁻¹": 50, "highest_vibration_at_Γ_without_the_longitudinal_shift_in_cm⁻¹": 1002, "highest_vibration_at_Γ_with_the_longitudinal_shift_in_cm⁻¹": 1061}, "structure": {"cell": {"a": 14.404, "b": 6.694, "c": 10.373, "beta": 122.24}, "sites": [["Y", "8f", 0.0366, 0.2448, 0.4635], ["Y", "8f", 0.1405, 0.1283, 0.8332], ["Si", "8f", 0.1812, 0.409, 0.3095], ["O", "8f", 0.0189, 0.0969, 0.899], ["O", "8f", 0.0888, 0.5043, 0.1452], ["O", "8f", 0.118, 0.2101, 0.3179], ["O", "8f", 0.2039, 0.145, 0.6739], ["O", "8f", 0.1997, 0.4361, 0.9424]], "relaxed_in": "r²SCAN+rVV10", "starting_structure": "a measured one from the Crystallography Open Database"}, "notes_on_the_results": {"notes": ["Electronic permittivity ε∞, with the ions held: 3.29 along b, and from 3.29 to 3.39 in the plane of a and c, with a mean of 3.32. Well below the gap and above the vibrations, the mean gives a refractive index of 1.822, and the birefringence is 0.029.", "Born charges in e, as means over directions, with their range over an element's sites: Y +3.70 to +3.74, Si +3.22, O −2.37 to −2.05.", "Static permittivity, with the ions free and the cell held: 11.1 along b, and from 10.3 to 12.1 in the plane of a and c, with a mean of 11.2. Of the 7.83 that the ions add to the mean, 0.68 comes from the vibration at 237 cm⁻¹ (kinetic energy 52% Y, 38% O and 10% Si) and 0.66 from that at 316 cm⁻¹ (89% O). The lowest vibration that adds 0.1 or more is at 50 cm⁻¹ (61% Y and 34% O), and adds 0.60. The polar vibrations' mean frequency, weighted by what each adds and taken over inverse squares, is 146 cm⁻¹.", "Optical vibrations at Γ, without the longitudinal shift, run from 50 to 1002 cm⁻¹, and number 93. The lowest one's kinetic energy is 61% Y and 34% O, and the highest one's 60% O and 40% Si. With the field that a long polar wave brings, the highest frequency in any direction is 1061 cm⁻¹."]}, "run_times": {"this_calculation": ["Our DFT code, r²SCAN+rVV10 finite-difference Γ-point phonons with their ground state (32 atoms, 30 k-points): 31 min on 16 vCPUs (AMD EPYC).", "Our DFT code, r²SCAN DFPT permittivity and Born charges with their ground state (32 atoms, 30 k-points): 3.2 min on 16 vCPUs (AMD EPYC).", "Together these used 9.2 vCPU-hours."]}}